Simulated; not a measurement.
{"formula": "Mg2VO3", "space_group": "Immm", "property": "effective masses", "method": {"name": "r²SCAN+U without spin–orbit coupling or phonons, as the bare bands' conductivity masses, averaged over each edge's carriers at 300 K", "program": "The DFT code and BoltzTraP2 26.3.1"}, "notes": ["A carrier's mass is the harmonic mean over directions.", "The distance to the next band is the least at one k-point, among the states within 0.1 eV of the edge.", "The masses are averaged over magnetic domains.", "The moments are held in their order, which a real crystal may have lost at 300 K. Another order, even of nearly the same energy, can halve or double a heavy mass.", "These masses can depend strongly on the U, and with the same U two codes differed by a quarter in one of our tests. Real carriers in such a crystal may hop as small polarons, which are left out.", "The remaining notes are on the crystal's structure and ground state.", "In our tests on oxides, the gap in r²SCAN with a U missed measured ones by 0.5 eV on average, and was about as often too wide as too narrow.", "r²SCAN+U can choose the wrong magnetic order, or give one to a crystal that really has none."], "caution": "Some of these results are doubtful; see the notes after them.", "structure": {"cell": {"a": 2.973, "b": 4.262, "c": 9.061}, "sites": [["Mg", "4i", 0, 0, 0.3336], ["V", "2a", 0, 0, 0], ["O", "2d", 0.5, 0, 0.5], ["O", "4j", 0.5, 0, 0.1734]], "relaxed_in": "r²SCAN+U (U = 1 eV on V)", "starting_structure": "a calculated one from the Open Quantum Materials Database"}, "values": {"electron_mass_mₑ": 0.39, "electron_masses_by_direction_mₑ": {"along a": 0.38, "along c": 0.38, "along b": 0.43}, "electron_density_of_states_mass_mₑ": 0.39, "effective_density_of_conduction_states_at_300_K_per_cm3": 6e+18, "distance_to_the_next_conduction_band_of_its_spin_eV": 1.05, "hole_mass_mₑ": 7.3, "hole_masses_by_direction_mₑ": {"along a": 5.5, "along b": 6.7, "along c": 13}, "hole_density_of_states_mass_mₑ": 9.8, "effective_density_of_valence_states_at_300_K_per_cm3": 7.8e+20, "distance_to_the_next_valence_band_of_its_spin_eV": 0.01}, "ground_state": {"method": "r²SCAN+U", "program": "dft", "energy_above_hull_meV_per_atom": 5, "magnetic_order": "antiferromagnetic"}, "notes_on_the_results": {"notes": ["The magnetic cell is twice as large as the crystal's primitive cell. That folds the bands, so the next band can be the same one, brought from another wavevector.", "The remaining notes are on the crystal's structure and ground state.", "The lowest calculated mixture of competing phases rests on the fitted energy of V, with which that metal's compounds are usually off by 0.1 eV for each of its atoms, and seldom by over 0.3. Alloys and other metal-rich compounds of V are left out in r²SCAN+U, and one of them might lower the mixture."], "on_the_method": {"known_error": "We have no test on magnets or on bands as narrow as its holes', whose masses depend strongly on the functional and the U, and whose real carriers often hop as small polarons."}}, "run_times": {"this_property": ["r²SCAN+U single point with band energies, 5 runs (12 atoms, 7×7×7 k-mesh, spin-polarised): from 9 s (bands at 150 k-points) to 18 s (bands at 320 k-points) on 16 vCPUs (AMD EPYC), summing to 74 s.", "BoltzTraP2, band interpolation and Boltzmann transport (12 atoms, 8 bands, 525 irreducible k-points): 14 s on 4 vCPUs (Intel Xeon).", "Together these used 21 vCPU-minutes."]}}